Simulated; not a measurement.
{"formula": "Sr3Sn2O7", "space_group": "Cmcm", "property": "point defect", "of": {"defect": "O vacancy", "site": ["O", "4c", 0, 0.6836, 0.25]}, "method": {"name": "HSE06 supercell at one k-point, with the atoms held where r²SCAN left them after a search in PBEsol, and corrected for its size", "program": "VASP 6.6.1, with our DFT code for the band gap and the permittivities, and pydefect 0.10.1 for the correction", "known_error": "Seven anion vacancies' levels were 0.5 eV from measured ones on average."}, "notes": ["VASP then ran HSE06 on three of the defect's structures and on the perfect cell, with the atoms held. Those are the states that were stable in r²SCAN or might become so, and the hybrid hasn't tested any other charge. The valence-band top is the perfect cell's highest level, moved by r²SCAN's step from its k-point to the true top, and the gap of 4.1 eV is HSE06's by our DFT code. These values leave out spin–orbit coupling, which hardly changes the ground state's gap.", "The remaining notes are on the crystal's structure and ground state.", "The gap in r²SCAN is typically 20 to 30% too narrow, by our tests."], "caution": "Some of these results are doubtful; see the notes after them.", "structure": {"cell": {"a": 20.539, "b": 5.798, "c": 5.722}, "sites": [["Sr", "4c", 0, 0.2468, 0.25], ["Sr", "8g", 0.1868, 0.2387, 0.25], ["Sn", "8g", 0.0985, 0.7489, 0.25], ["O", "4c", 0, 0.6836, 0.25], ["O", "8e", 0.0843, 0, 0], ["O", "8e", 0.3898, 0, 0], ["O", "8g", 0.197, 0.8036, 0.25]], "relaxed_in": "r²SCAN", "starting_structure": "a calculated one from the Materials Project"}, "values": {"host_band_gap_eV": 4.09, "stable_charges": [2, 0], "further_charges_may_be_stable": true, "transition_levels": [{"charges": "+2/0", "above_valence_band_eV": 2.95, "below_conduction_band_eV": 1.14}]}, "ground_state": {"method": "r²SCAN", "program": "our DFT code", "energy_above_hull_meV_per_atom": 1, "magnetic_order": "none"}, "notes_on_the_results": {"notes": ["The perfect crystal gains by a distortion that a defect or a carrier set off in another calculation, so it is probably unstable at 0 K, and these numbers are for the undistorted form.", "Charges from +2 to 0 were calculated, in a supercell of 96 atoms whose images lie 11.6 Å apart. There, at one mean-value k-point, away from Γ, VASP relaxed eight defect structures with PBEsol, and then, with r²SCAN, the best at each charge that the defect held. A relaxation stops, often at its first step in the second functional, once it is predicted to gain under 4 meV more in the first or 8 meV in the second, and that gain is counted. One that runs out of steps may have up to 50 meV left. The size correction (after Kumagai and Oba) uses a static permittivity taken as 13 to 33 by axis. In our DFT code's perturbation theory with r²SCAN a polar vibration is imaginary, at 55i cm⁻¹, so the crystal has no static permittivity of its own, and that vibration is taken as real and very soft. Of three sites it is on the one that is lowest at a charge of +2, by 0.18 and 0.33 eV in PBEsol. Its other charges were started only there, and on another site its levels may differ. Of the four sites that O has, only three were calculated.", "As the Fermi level rises through the gap, the defect's charge goes from +2 to 0. (+2/0) lies 2.95 eV above the valence-band top and 1.14 eV below the conduction-band bottom. It takes more than one electron at once, but there the charge +1 lies 0.10 eV higher, so near that a negative U isn't shown. No negative state was found to be stable in the gap.", "Counting from the valence-band top, the study from r²SCAN's energies, in the same gap, has (+2/0) at 2.90 eV.", "At a charge of +2, its 2 nearest Sn (at first 2.06 Å away) move about 0.15 Å outwards. At a charge of 0, its 2 nearest Sn (at first 2.06 Å away) move about 0.2 Å inwards.", "No run was made at a negative charge, since the search stops where PBEsol shows no level of the defect's own for more electrons, so such a state isn't ruled out.", "HSE06 often makes so wide a gap too narrow, by a few tenths of an eV or, in the widest, by over 2 eV, so levels may lie further from one edge or both than is given, and one just inside the true gap may be missed."]}, "run_times": {"this_property": ["Our DFT code, r²SCAN single point (24 atoms, 32 k-points): 8 s on 4 vCPUs (Intel Xeon 6975P-C).", "Our DFT code, HSE06 single point with band energies (24 atoms, 20 k-points, bands at 2 k-points): 2.1 min on 16 vCPUs (Intel Xeon).", "Our DFT code, r²SCAN single point with band energies (24 atoms, 75 k-points, bands at 4 k-points): 17 s on 4 vCPUs (AMD EPYC 9R45).", "Our DFT code, r²SCAN DFPT Γ-point phonons, permittivity and Born charges with their ground state (24 atoms, 32 k-points, further k-points of its own for the field's response): 40 s on 16 vCPUs (AMD EPYC).", "pydefect, finite-size charge corrections, 10 runs: 2 to 4 s each on 4 vCPUs, summing to 26 s.", "Its runs, timed or not, include those on the perfect crystal, and the semilocal search for the defect's structures."]}}